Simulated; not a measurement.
{"formula": "TaVCSe2", "space_group": "P3m1", "property": "band gap", "method": {"name": "HSE06, without phonons or spin–orbit coupling", "program": "dft", "known_error": "In our tests HSE06 left no gap in two magnets that are measured to have one of about 1 eV or more."}, "notes": ["The calculation keeps the crystal's symmetry, so it could miss a gap that needs orbitals or charges to order, or atoms to pair."], "caution": "The crystal's structure or ground state is in some doubt; see the notes after the results.", "values": {"band_gap_eV": 0.0, "sizes_of_the_largest_moments_within_atomic_spheres_μB": {"V": 0.8}}, "structure": {"cell": {"a": 3.233, "c": 8.923}, "sites": [["Ta", "1a", 0, 0, 0], ["V", "1b", "1/3", "2/3", 0.2467], ["C", "1c", "2/3", "1/3", 0.1306], ["Se", "1a", 0, 0, 0.4341], ["Se", "1b", "1/3", "2/3", 0.7975]], "relaxed_in": "r²SCAN+rVV10", "starting_structure": "a calculated one from the Open Quantum Materials Database"}, "ground_state": {"method": "r²SCAN+rVV10", "program": "dft", "energy_above_hull_meV_per_atom": 71, "band_gap_eV": 0.0, "band_gap_with_spin_orbit_eV": 0.0, "magnetic_order": "antiferromagnetic", "kind_of_order_is_decided_in_this_method": false}, "notes_on_the_results": {"notes": ["The valence and conduction bands overlap, by at least 0.40 eV.", "The remaining notes are on the crystal's structure and ground state.", "The magnetic order is undecided, since the lowest states are too close to rank with confidence. DFT often gives a metal weak moments that the real one lacks, so this one's may not be real."]}, "run_times": {"this_property": ["HSE06 single point with band energies, 2 runs (10 atoms, 120 k-points, bands at 9 k-points, spin-polarised): 1.8 min each on 16 vCPUs (AMD EPYC).", "PBEsol+U single point, 5 runs (10 atoms, 18 k-points, spin-polarised): 10 to 39 s each on 4 vCPUs (AMD EPYC), summing to 98 s.", "PBEsol+U search for the lowest filling of the orbitals (10 atoms, 18 k-points, spin-polarised, light settings): 97 s on 4 vCPUs (AMD EPYC).", "Together these used 71 vCPU-minutes."]}}